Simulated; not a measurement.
{"fragment": "CH3CHCHC(CH3)O", "formula": "C5H8O", "face": "η₂-CuAl(001)", "about": "Part of a network of reactions for the thermal atomic layer deposition of CuAl on itself. The slab was cut from the crystal at rev-vdW-DF2's lattice (a = 12.064, b = 4.085, c = 6.914 Å), and is 11.3 Å thick, with its lowest 70% of atoms held and Al and Cu outermost. That cell is monoclinic, with β = 124.9°. In rev-vdW-DF2 it had the lowest surface energy of 43 endings of 6 low-index faces that aren't polar, each in its smallest cell, at chemical potentials midway between those of the film's equilibria with its two neighbouring solids. In rev-vdW-DF2's tests of this slab with Cl, CO and an adatom, a finer k-mesh than the energies' moved an energy of adsorption by up to 0.02 eV (1.6%), a wider cell (where the site was the same) by 0.01 eV (1.1%), and more held layers by 0.05 eV (3.6%), where the percentages are of those energies' mean size. The film is taken to be this form of the crystal, though it may grow in another, or be amorphous.", "method": "Plane-wave PAW DFT. rev-vdW-DF2 made the structures and vibrations, from starts that learned potentials proposed, and r²SCAN+rVV10, optB88-vdW and RPBE are single points on those structures. optB88-vdW is close kin to rev-vdW-DF2, so their agreement shows little, and RPBE has no dispersion, so it binds large fragments too weakly. A star marks what is adsorbed. Each fragment is alone in its cell on a clean face, where a film that grows is crowded and rough. Energies are electronic, with no zero-point energy unless they say so. The slab is Al60Cu55, with its lowest 80 atoms held, in a cell of 1.23 nm² by 27.5 Å, with a dipole correction. Its k-mesh is 2×2 shifted for structures and 3×3 shifted for energies, which are extrapolated from a Gaussian smearing of 0.2 eV. Each energy had a search for lower electronic states. rev-vdW-DF2's also tested for a magnet, and the other methods have spin only where it found one. Free molecules and solids were relaxed in rev-vdW-DF2 too, in cells and meshes of their own, and each method has one cutoff for them and the slab. Atoms count as bonded within 1.22 times the sum of their covalent radii plus 0.1 Å, and hollows of different stacking aren't told apart. Wavenumbers are with the slab held still, so by the reduced mass the stretch of a bond to one of its atoms is too low, by up to about half where that atom is much the lighter.", "search": "The learned potential PET-MAD relaxed 112 starts, which were made by docking it at random sites. It then tried 96 changes to the lowest. Another learned potential relaxed 144 more starts. DFT relaxed 4 of the proposed structures.", "known_errors": ["Against 9 binding energies of H, O and small molecules on Ru, Rh and Ir, derived from measurements, the mean absolute error was 0.33 eV (29% of the mean size) in rev-vdW-DF2, 0.49 (43%) in r²SCAN+rVV10, 0.33 (29%) in optB88-vdW and 0.29 (25%) in RPBE. In rev-vdW-DF2, all of them were too strong. RPBE's error is mostly that of NH₃ and two alkanes, which it binds too weakly or not at all. In rev-vdW-DF2, 7 differences between them of over 0.2 eV (0.61 on average) were 25% off, and 100% had the right sign. So rev-vdW-DF2 missed our pass mark (0.2 eV and 25%, with differences under 50% off and 85% right in sign). Trends between faces are barely tested. No measured case had a halogen, a precursor or a large ligand, or was on Mo or a compound.", "A random 75 early fragments were searched again, about three times as hard and from another seed. In rev-vdW-DF2 that found a state over 0.1 eV lower (3% of a mean formation energy) in 6 of them, by at most 0.8 eV. The larger ones among them had had about 50 to 65 starts on PET-MAD, where later ones have 112."], "adsorption_energy_eV": {"reaction": "CH3CHCHC(CH3)O(g) → CH3CHCHC(CH3)O*", "rev-vdW-DF2": -2.83, "r²SCAN+rVV10": -2.99, "optB88-vdW": -2.98, "RPBE": -1.59, "range": "1.40 eV, 54% of their mean size (0.16 eV without RPBE)", "signs": "agree"}, "formation_energy_eV": {"reaction": "5 CH4(g) + H2O(g) → CH3CHCHC(CH3)O* + 7 H2(g)", "rev-vdW-DF2": 2.57, "r²SCAN+rVV10": 3.09, "optB88-vdW": 2.33, "RPBE": 4.37, "range": "2.04 eV, 66% of their mean size (0.76 eV without RPBE)", "signs": "agree"}, "desorption": {"about": "Whole, by detailed balance with an ideal gas, assuming that every collision sticks with no barrier, on 15 sites a nm². It may react sooner. The adsorbate's atoms vibrate harmonically on a rigid slab, with imaginary modes and those under 50 cm⁻¹ raised to that, which understates the entropy of what is loosely bound.", "°C": [200, 300, 400], "rev-vdW-DF2_zero_point_change_on_adsorbing_eV": 0.02, "free_energy_of_adsorption_at_10_Pa_eV": {"rev-vdW-DF2": [-1.37, -1.07, -0.77], "r²SCAN+rVV10": [-1.52, -1.22, -0.92], "optB88-vdW": [-1.52, -1.21, -0.92], "RPBE": [-0.12, 0.18, 0.48]}, "log10_rate_constant_per_s": {"rev-vdW-DF2": [-10.6, -5.5, -1.9], "r²SCAN+rVV10": [-12.3, -6.8, -3.0], "optB88-vdW": [-12.2, -6.8, -3.0], "RPBE": [2.6, 5.5, 7.4], "range": [14.9, 12.3, 10.4], "range_without_RPBE": [1.7, 1.3, 1.1]}}, "in_rev-vdW-DF2": {"bonded": "C to 1 Al (×2); O to 1 Al", "bonds_to_the_slab_Å": {"C5–Al(s)": [2.04], "C7–Al(s)": [2.35], "O14–Al(s)": [1.81]}, "own_bonds_Å": {"C1–C5": 1.53, "C5–C7": 1.51, "C7–C9": 1.4, "C9–C10": 1.5, "C9–O14": 1.32}, "bader_charge_e": -1.55, "bader_charges_e": {"C1": 0.03, "C5": -0.54, "C7": -0.32, "C9": 0.62, "C10": 0.01, "O14": -1.36}, "work_function_eV": {"clean": 4.09, "with_it": 3.9}, "largest_move_of_a_slab_atom_Å": 0.36, "wavenumbers_cm-1": "56 94 107 140 165 190 212 240 265 330 365 466 474 575 589 808 880 894 932 982 996 1034 1075 1107 1197 1245 1338 1348 1357 1405 1408 1424 1441 1485 2880 2889 2924 2935 2970 2984 2998 3032", "poses_and_their_eV_above_it_on_the_structures_mesh": [["C to 1 Al (×2); O to 1 Al", 0.0], ["C to 1 Al (×2); O to 1 Al", 0.06], ["C to 1 Al; O to 1 Al", 0.35], ["C to 1 Cu; C to 1 Al; O to 1 Al", 0.66]], "structure_Å": "C1 0.00 0.00 2.90; H2 -1.05 -0.32 2.90; H3 0.03 1.02 2.46; H4 0.33 0.09 3.95; C5 0.88 -0.97 2.10; H6 0.80 -1.99 2.53; C7 2.32 -0.55 2.18; H8 2.49 0.43 2.64; C9 3.43 -1.40 2.28; C10 4.70 -0.95 2.95; H11 4.76 -1.45 3.92; H12 5.58 -1.26 2.36; H13 4.73 0.14 3.11; O14 3.42 -2.67 1.91; Al(s) 0.08 -1.33 0.25; Al(s) 3.17 0.15 0.10; Al(s) 3.41 -3.40 0.26"}, "run_times": ["a search for a fragment's poses with the learned potential PET-MAD (129 atoms): 1,668 s on 16 vCPUs (Intel Xeon).", "relaxations with a learned potential, and not DFT (129 atoms): 34 s on one shared H100.", "rev-vdW-DF2 relaxation of a slab, 5 runs (115 to 129 atoms): 109 to 358 s each on 16 vCPUs (AMD EPYC, Intel Xeon).", "rev-vdW-DF2 single point on a slab, with a search for lower electronic states, 3 runs (115 to 129 atoms): 61 to 696 s each on 16 vCPUs (AMD EPYC, Intel Xeon).", "r²SCAN+rVV10 single point on a slab, with a search for lower electronic states, 2 runs (115 to 129 atoms): 171 to 227 s each on 16 vCPUs (AMD EPYC).", "optB88-vdW single point on a slab, with a search for lower electronic states, 2 runs (115 to 129 atoms): 69 to 266 s each on 16 vCPUs (AMD EPYC, Intel Xeon).", "RPBE single point on a slab, with a search for lower electronic states, 2 runs (115 to 129 atoms): 43 to 170 s each on 16 vCPUs (AMD EPYC, Intel Xeon).", "rev-vdW-DF2 force constants of an adsorbate by finite differences in the DFT code, 3 runs (129 atoms): 1,075 to 2,832 s each on 16 vCPUs (Intel Xeon)."]}